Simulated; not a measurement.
{"material": "KTa₀.₇₅Nb₀.₂₅O₃/KNbO₃ on SrTiO₃(001)", "family": "junctions of perovskite oxides", "design": {"substrate": "SrTiO3", "face": "001", "first": "KTa0.75Nb0.25O3", "second": "KNbO3"}, "junction": "KTa₀.₇₅Nb₀.₂₅O₃/KNbO₃ on SrTiO₃(001)", "structure": "perovskite", "substrate": "SrTiO₃", "face": "(001)", "method": {"program": "dft", "version": "0.2.0 for most permittivities and relaxations of superlattices", "settings": "PAW at 520 eV. Each layer is relaxed in r²SCAN as a strained bulk crystal. Its band edges are those of a dielectric-dependent hybrid, which is PBE0 with its share of exact exchange set once to the inverse of the layer's electronic permittivity in r²SCAN. r²SCAN adds the shifts from a finer k-mesh and from spin–orbit coupling. The potentials at the atoms of an r²SCAN superlattice line up the two layers, whose middles are held while the interfaces relax, and the barriers are the mean of its two interfaces'."}, "check_against_measurements": {"summary": "The barrier for holes was compared with five measured junctions (Schafranek et al., 2011; Treske et al., 2015; Baniecki et al., 2017; Kim et al., 2019; Hoffmann et al., 2026), which are too few for a verdict. Two of the five are photoemission values that their authors think 0.3 and 0.4 eV too small, and two more junctions were left out since laboratories disagree. Its mean error was 0.58 eV in a value, more than the measured values' mean size of 0.34 eV, and 0.43 eV in a change between two junctions, which beats predicting no change (0.73 eV) only through one of the five. Two barriers calculated as 1.1 eV were measured as 0.16 and 0.30 eV, and one calculated as −0.54 eV as 0.15 eV. HSE06, which hadn't been chosen beforehand, did better on the same five, with 0.37 eV in a value and 0.16 eV in a change. The barrier for electrons did worse than predicting no change, with a mean error of 1.2 eV on six junctions, whose values were derived from valence offsets and gaps, or from tunnelling fits that their authors call underestimates (Kim et al., 2017 and 2019; Cho et al., 2021). Alloys and the gaps are unchecked.", "properties": {"barrier for holes": {"bar": "missed, with too few cases, an error in a change of 0.43 eV, against a bar of 0.35 and 0.73 for predicting no change, and an error in a value of 0.58 eV, against a bar of 0.17", "least_change_taken_as_resolved": "0.75 eV"}}, "failed": {"barrier for electrons": "an error in a change of 0.83 eV, against a bar of 0.13 and 0.27 for predicting no change"}}, "warnings": "An alloy is one small ordered cell, the interfaces are undoped, and the atoms don't vibrate. Whether a layer could be grown, or would relax its strain, separate or take another structure, is untested. Each bulk layer keeps a centre of inversion, so a ferroelectric is calculated unpolarised. The superlattice's free planes can polarise. In five junctions with a titanate, barring their moves in the plane changed the r²SCAN line-up by up to 0.05 eV. Relaxed in the DFT code's r²SCAN, eleven alloys' lattice constants lay from 0.1% below to 0.8% above the interpolated ones, so an alloy's strains can be out by that much. Two B cations in equal amounts are in rock-salt order, whose gap may be far from a random alloy's. The layers share an AO plane at one interface and a BO₂ plane at the other, and the barriers are the mean of the two. Those planes leave no charge even where the cations' valences differ, so any electron gas is left out.", "definitions": "The barrier for electrons is the second layer's conduction edge less the first's, and that for holes is the first's valence edge less the second's. Of the four methods, the last is the result, and the only one that the check against measurements speaks of. The substrate only sets the lattice in the plane. Strain is positive under tension, against a lattice that in an alloy is interpolated linearly between calculated ones.", "barriers_from_the_first_layer_into_the_second_eV": {"r²SCAN": {"electrons": -0.357, "holes": -0.024}, "HSE06": {"electrons": -0.392, "holes": -0.022}, "dielectric-dependent hybrid": {"electrons": -0.441, "holes": -0.136}, "that hybrid with spin–orbit coupling": {"electrons": -0.427, "holes": -0.14}}, "calculated_alignment": "straddling (type I)", "layers": [{"material": "KTa₀.₇₅Nb₀.₂₅O₃", "is_an_ordered_model_of_an_alloy": true, "strains_along_the_cell_vectors_in_the_plane_percent": [-2.14, -2.14], "principal_strains_in_the_plane_percent": [-2.14, -2.14], "strain_along_the_growth_percent": 0.83, "mean_bonds_A": {"Ta–O": 1.972, "Nb–O": 1.974}, "mean_B_O_B_angles_degrees": {"in the plane": 180.0, "across the plane": 180.0}, "electronic_permittivity_r2scan": 5.04, "share_of_exact_exchange": 0.198, "orbitals_of_the_edges_r2scan": {"valence": {"O 2p": 0.999}, "conduction": {"Ta 5d": 0.446, "Nb 4d": 0.549}}, "gap_eV": {"r²SCAN": 2.383, "HSE06": 3.308, "dielectric-dependent hybrid": 3.605, "that hybrid with spin–orbit coupling": 3.551}, "structure_before_relaxing_A": {"symbols": ["O", "O", "O", "O", "O", "O", "O", "O", "O", "O", "O", "O", "Ta", "Ta", "Ta", "Nb", "K", "K", "K", "K"], "cell": [[5.524, 0.0, 0.0], [0.0, 5.524, 0.0], [0.0, 0.0, 8.087463]], "positions": [[1.2429, 1.5191, -0.202193], [4.0049, 1.2429, 0.202193], [1.5191, 4.2811, -0.202193], [4.2811, 4.0049, 0.202193], [0.276192, 0.0, 2.021866], [2.485808, 2.762, 2.021866], [1.2429, 1.5191, 4.245924], [4.0049, 1.2429, 3.841539], [1.5191, 4.2811, 4.245924], [4.2811, 4.0049, 3.841539], [-0.276192, 0.0, 6.065597], [3.038192, 2.762, 6.065597], [0.0, 0.0, 0.0], [2.762, 2.762, 0.0], [0.0, 0.0, 4.043731], [2.762, 2.762, 4.043731], [2.762, 0.0, 2.021866], [0.0, 2.762, 2.021866], [2.762, 0.0, 6.065597], [0.0, 2.762, 6.065597]]}, "structure_after_relaxing_A": {"symbols": ["O", "O", "O", "O", "O", "O", "O", "O", "O", "O", "O", "O", "Ta", "Ta", "Ta", "Nb", "K", "K", "K", "K"], "cell": [[5.524, 0.0, 0.0], [0.0, 5.524, 0.0], [-4.2e-05, 4.8e-05, 8.049216]], "positions": [[1.380094, 1.380867, 8.049212], [4.143179, 1.380135, 1e-05], [1.380778, 4.143913, 8.049207], [4.143863, 4.143181, 5e-06], [3.1e-05, 4e-05, 2.013928], [2.762002, 2.762032, 2.008677], [1.380877, 1.381734, 4.024612], [4.142267, 1.380922, 4.024595], [1.381691, 4.143126, 4.024621], [4.143081, 4.142313, 4.024604], [5.523926, 7e-06, 6.035288], [2.761956, 2.762016, 6.04054], [0.0, -0.0, -0.0], [2.762, 2.762, -0.0], [-2.1e-05, 2.4e-05, 4.024608], [2.761979, 2.762024, 4.024608], [2.762012, 1.3e-05, 2.014797], [9e-06, 2.762027, 2.014794], [2.761946, 3.5e-05, 6.03442], [-5.1e-05, 2.762021, 6.034422]]}}, {"material": "KNbO₃", "is_an_ordered_model_of_an_alloy": false, "strains_along_the_cell_vectors_in_the_plane_percent": [-2.26, -2.26], "principal_strains_in_the_plane_percent": [-2.26, -2.26], "strain_along_the_growth_percent": 0.91, "mean_bonds_A": {"Nb–O": 1.974}, "mean_B_O_B_angles_degrees": {"in the plane": 179.7, "across the plane": 179.9}, "electronic_permittivity_r2scan": 5.63, "share_of_exact_exchange": 0.178, "orbitals_of_the_edges_r2scan": {"valence": {"O 2p": 0.999}, "conduction": {"Nb 4d": 1.0}}, "gap_eV": {"r²SCAN": 2.002, "HSE06": 2.894, "dielectric-dependent hybrid": 3.028, "that hybrid with spin–orbit coupling": 2.983}, "structure_before_relaxing_A": {"symbols": ["O", "O", "O", "O", "O", "O", "O", "O", "O", "O", "O", "O", "Nb", "Nb", "Nb", "Nb", "K", "K", "K", "K"], "cell": [[5.524, 0.0, 0.0], [0.0, 5.524, 0.0], [0.0, 0.0, 8.102603]], "positions": [[1.2429, 1.5191, -0.202594], [4.0049, 1.2429, 0.202594], [1.5191, 4.2811, -0.202594], [4.2811, 4.0049, 0.202594], [0.276161, 0.0, 2.025651], [2.485839, 2.762, 2.025651], [1.2429, 1.5191, 4.253895], [4.0049, 1.2429, 3.848708], [1.5191, 4.2811, 4.253895], [4.2811, 4.0049, 3.848708], [-0.276161, 0.0, 6.076952], [3.038161, 2.762, 6.076952], [0.0, 0.0, 0.0], [2.762, 2.762, 0.0], [0.0, 0.0, 4.051302], [2.762, 2.762, 4.051302], [2.762, 0.0, 2.025651], [0.0, 2.762, 2.025651], [2.762, 0.0, 6.076952], [0.0, 2.762, 6.076952]]}, "structure_after_relaxing_A": {"symbols": ["O", "O", "O", "O", "O", "O", "O", "O", "O", "O", "O", "O", "Nb", "Nb", "Nb", "Nb", "K", "K", "K", "K"], "cell": [[5.524, 0.0, 0.0], [0.0, 5.524, 0.0], [0.0, 0.0, 8.064634]], "positions": [[1.378053, 1.383935, 8.0637], [4.140053, 1.378065, 0.000934], [1.383947, 4.145935, 8.0637], [4.145947, 4.140065, 0.000934], [0.001094, 0.00026, 2.016159], [2.760906, 2.76226, 2.016159], [1.378053, 1.383935, 4.033251], [4.140053, 1.378065, 4.031383], [1.383947, 4.145935, 4.033251], [4.145947, 4.140065, 4.031383], [5.522906, -0.00026, 6.048476], [2.763094, 2.76174, 6.048476], [0.0, -0.0, 0.0], [2.762, 2.762, 0.0], [0.0, -0.0, 4.032317], [2.762, 2.762, 4.032317], [2.762119, 2.6e-05, 2.016159], [-0.000119, 2.762026, 2.016159], [2.761881, -2.6e-05, 6.048476], [0.000119, 2.761974, 6.048476]]}}], "superlattice": {"thicknesses_A": {"KNbO₃": 22.2, "KTa₀.₇₅Nb₀.₂₅O₃": 26.2}, "atoms_held": [1, 3, 6, 8, 11, 14, 17, 20, 23, 26, 29, 31, 34, 36, 39, 42, 45, 48, 51, 53, 56, 59, 63, 66, 70, 73, 76, 79, 82, 85, 89, 92, 95, 98, 102, 105, 108, 111, 115, 118], "structure_before_relaxing_A": {"symbols": ["O", "O", "O", "O", "O", "O", "O", "O", "O", "O", "O", "O", "O", "O", "O", "O", "O", "O", "O", "O", "O", "O", "O", "O", "O", "O", "O", "O", "O", "O", "O", "O", "O", "Nb", "Nb", "Nb", "Nb", "Nb", "Nb", "Nb", "Nb", "Nb", "Nb", "Nb", "K", "K", "K", "K", "K", "K", "K", "K", "K", "K", "K", "O", "O", "O", "O", "O", "O", "O", "O", "O", "O", "O", "O", "O", "O", "O", "O", "O", "O", "O", "O", "O", "O", "O", "O", "O", "O", "O", "O", "O", "O", "O", "O", "O", "O", "O", "O", "O", "O", "O", "Ta", "Ta", "Ta", "Ta", "Ta", "Ta", "Ta", "Ta", "Ta", "Ta", "Nb", "Nb", "Nb", "K", "K", "K", "K", "K", "K", "K", "K", "K", "K", "K", "K", "K"], "cell": [[5.524, 0.0, 0.0], [0.0, 5.524, 0.0], [-0.000136, 0.000156, 48.337695]], "positions": [[1.377916, 1.384091, 48.336761], [1.378053, 1.383935, 8.0637], [1.378053, 1.383935, 16.128334], [4.140053, 1.378065, 8.065568], [4.140053, 1.378065, 16.130202], [1.38381, 4.146091, 48.336761], [1.383947, 4.145935, 8.0637], [1.383947, 4.145935, 16.128334], [4.145947, 4.140065, 8.065568], [4.145947, 4.140065, 16.130202], [0.001094, 0.00026, 2.016159], [0.001094, 0.00026, 10.080793], [0.001094, 0.00026, 18.145427], [2.760906, 2.76226, 2.016159], [2.760906, 2.76226, 10.080793], [2.760906, 2.76226, 18.145427], [1.378053, 1.383935, 4.033251], [1.378053, 1.383935, 12.097885], [1.378053, 1.383935, 20.162519], [4.140053, 1.378065, 4.031383], [4.140053, 1.378065, 12.096017], [4.140053, 1.378065, 20.160651], [1.383947, 4.145935, 4.033251], [1.383947, 4.145935, 12.097885], [1.383947, 4.145935, 20.162519], [4.145947, 4.140065, 4.031383], [4.145947, 4.140065, 12.096017], [4.145947, 4.140065, 20.160651], [5.522906, 5.52374, 6.048476], [5.522906, 5.52374, 14.11311], [2.763094, 2.76174, 6.048476], [2.763094, 2.76174, 14.11311], [2.763094, 2.76174, 22.177744], [0.0, 0.0, -0.0], [0.0, 5.524, 8.064634], [0.0, 5.524, 16.129268], [2.762, 2.762, 8.064634], [2.762, 2.762, 16.129268], [0.0, 5.524, 4.032317], [0.0, 5.524, 12.096951], [0.0, 5.524, 20.161585], [2.762, 2.762, 4.032317], [2.762, 2.762, 12.096951], [2.762, 2.762, 20.161585], [2.762119, 2.6e-05, 2.016159], [2.762119, 5.524026, 10.080793], [2.762119, 5.524026, 18.145427], [5.523881, 2.762026, 2.016159], [5.523881, 2.762026, 10.080793], [5.523881, 2.762026, 18.145427], [2.761881, 5.523974, 6.048476], [2.761881, 5.523974, 14.11311], [0.000119, 2.761974, 6.048476], [0.000119, 2.761974, 14.11311], [0.000119, 2.761974, 22.177744], [1.380126, 1.380831, 24.190043], [1.380084, 1.380879, 32.239259], [1.380042, 1.380927, 40.288475], [4.143169, 1.380147, 24.190057], [4.143127, 1.380195, 32.239273], [4.143085, 1.380243, 40.288489], [4.143179, 1.380135, 1e-05], [1.38081, 4.143877, 24.190038], [1.380768, 4.143925, 32.239254], [1.380726, 4.143973, 40.28847], [4.143853, 4.143193, 24.190052], [4.143811, 4.143241, 32.239268], [4.143769, 4.143289, 40.288484], [4.143863, 4.143181, 5e-06], [2.1e-05, 5.524052, 26.203975], [-2.1e-05, 5.5241, 34.253191], [-6.3e-05, 0.000148, 42.302407], [2.761992, 2.762044, 26.198724], [2.76195, 2.762092, 34.24794], [2.761908, 2.76214, 42.297156], [1.380867, 1.381746, 28.214659], [1.380825, 1.381794, 36.263875], [1.380783, 1.381842, 44.313091], [4.142257, 1.380934, 28.214642], [4.142215, 1.380982, 36.263858], [4.142173, 1.38103, 44.313074], [1.381681, 4.143138, 28.214668], [1.381639, 4.143186, 36.263884], [1.381597, 4.143234, 44.3131], [4.143071, 4.142325, 28.214651], [4.143029, 4.142373, 36.263867], [4.142987, 4.142421, 44.313083], [-4.2e-05, 5.523971, 22.176119], [-8.4e-05, 5.524019, 30.225335], [5.523874, 5.524067, 38.274551], [5.523832, 5.524115, 46.323767], [2.761946, 2.762028, 30.230587], [2.761904, 2.762076, 38.279803], [2.761862, 2.762124, 46.329019], [-1e-05, 5.524012, 24.190047], [-5.2e-05, 5.52406, 32.239263], [-9.4e-05, 5.524108, 40.288479], [2.76199, 2.762012, 24.190047], [2.761948, 2.76206, 32.239263], [2.761906, 2.762108, 40.288479], [2.762, 2.762, -0.0], [-3.1e-05, 5.524036, 28.214655], [-7.3e-05, 5.524084, 36.263871], [-0.000115, 5.524132, 44.313087], [2.761969, 2.762036, 28.214655], [2.761927, 2.762084, 36.263871], [2.761885, 2.762132, 44.313087], [2.762002, 5.524025, 26.204844], [2.76196, 5.524073, 34.25406], [2.761918, 5.524121, 42.303276], [-1e-06, 2.762039, 26.204841], [-4.3e-05, 2.762087, 34.254057], [-8.5e-05, 2.762135, 42.303273], [2.761978, 5.523999, 22.175251], [2.761936, 5.524047, 30.224467], [2.761894, 5.524095, 38.273683], [2.761852, 5.524143, 46.322899], [-6.1e-05, 2.762033, 30.224469], [-0.000103, 2.762081, 38.273685], [5.523855, 2.762129, 46.322901]]}, "structure_after_relaxing_A": {"symbols": ["O", "O", "O", "O", "O", "O", "O", "O", "O", "O", "O", "O", "O", "O", "O", "O", "O", "O", "O", "O", "O", "O", "O", "O", "O", "O", "O", "O", "O", "O", "O", "O", "O", "Nb", "Nb", "Nb", "Nb", "Nb", "Nb", "Nb", "Nb", "Nb", "Nb", "Nb", "K", "K", "K", "K", "K", "K", "K", "K", "K", "K", "K", "O", "O", "O", "O", "O", "O", "O", "O", "O", "O", "O", "O", "O", "O", "O", "O", "O", "O", "O", "O", "O", "O", "O", "O", "O", "O", "O", "O", "O", "O", "O", "O", "O", "O", "O", "O", "O", "O", "O", "Ta", "Ta", "Ta", "Ta", "Ta", "Ta", "Ta", "Ta", "Ta", "Ta", "Nb", "Nb", "Nb", "K", "K", "K", "K", "K", "K", "K", "K", "K", "K", "K", "K", "K"], "cell": [[5.524, 0.0, 0.0], [0.0, 5.524, 0.0], [-0.000136, 0.000156, 48.337695]], "positions": [[1.379523, 1.381264, 48.341076], [1.378053, 1.383935, 8.0637], [1.380552, 1.381313, 16.129095], [4.140053, 1.378065, 8.065568], [4.142531, 1.380454, 16.129894], [1.38081, 4.145022, 48.341142], [1.383947, 4.145935, 8.0637], [1.381427, 4.143286, 16.129085], [4.145947, 4.140065, 8.065568], [4.143389, 4.142397, 16.129888], [0.000193, 0.000228, 2.019143], [0.001094, 0.00026, 10.080793], [0.000192, -0.000105, 18.145862], [2.761776, 2.762218, 2.013384], [2.760906, 2.76226, 10.080793], [2.761647, 2.761903, 18.145862], [1.380788, 1.381816, 4.033381], [1.378053, 1.383935, 12.097885], [1.380318, 1.381365, 20.160306], [4.142244, 1.380841, 4.032897], [4.140053, 1.378065, 12.096017], [4.142458, 1.380274, 20.160146], [1.381749, 4.143285, 4.033384], [1.383947, 4.145935, 12.097885], [1.381421, 4.143513, 20.160312], [4.143235, 4.142311, 4.03288], [4.145947, 4.140065, 12.096017], [4.143556, 4.142408, 20.160139], [5.523322, 5.524016, 6.048935], [5.522906, 5.52374, 14.11311], [2.762593, 2.76201, 6.047926], [2.763094, 2.76174, 14.11311], [2.762047, 2.761918, 22.177269], [-0.0003, -7e-06, 0.003004], [-0.0, 5.524, 8.064634], [-8.9e-05, 5.523866, 16.129723], [2.762, 2.762, 8.064634], [2.762029, 2.761866, 16.129246], [-2.7e-05, 5.524063, 4.031762], [0.0, 5.524, 12.096951], [-7.9e-05, 5.523885, 20.161952], [2.762036, 2.762057, 4.032806], [2.762, 2.762, 12.096951], [2.76189, 2.761893, 20.161763], [2.761957, 0.000132, 2.020922], [2.762119, 5.524026, 10.080793], [2.762008, 5.523872, 18.144929], [5.523892, 2.762115, 2.020935], [5.523881, 2.762026, 10.080793], [5.523871, 2.761879, 18.144892], [2.761927, 5.524035, 6.048867], [2.761881, 5.523974, 14.11311], [4.3e-05, 2.762023, 6.048868], [0.000119, 2.761974, 14.11311], [-5.8e-05, 2.761907, 22.169229], [1.380316, 1.381021, 24.188759], [1.380084, 1.380879, 32.239259], [1.38044, 1.380638, 40.288477], [4.142853, 1.380273, 24.18878], [4.143127, 1.380195, 32.239273], [4.143393, 1.380667, 40.288487], [4.14362, 1.380264, 0.003727], [1.381061, 4.143579, 24.188769], [1.380768, 4.143925, 32.239254], [1.380413, 4.143595, 40.288484], [4.143614, 4.142822, 24.188794], [4.143811, 4.143241, 32.239268], [4.14337, 4.143617, 40.28849], [4.144273, 4.143758, 0.003765], [-6.3e-05, 5.523964, 26.204655], [-2.1e-05, 5.5241, 34.253191], [-6.1e-05, 0.000179, 42.301413], [2.761939, 2.761959, 26.1978], [2.76195, 2.762092, 34.24794], [2.761908, 2.762197, 42.297449], [1.381309, 1.381377, 28.214543], [1.380825, 1.381794, 36.263875], [1.38159, 1.382038, 44.313347], [4.14255, 1.381351, 28.214525], [4.142215, 1.380982, 36.263858], [4.142087, 1.381925, 44.313263], [1.381337, 4.142628, 28.21454], [1.381639, 4.143186, 36.263884], [1.38169, 4.142513, 44.313374], [4.142582, 4.142604, 28.214531], [4.143029, 4.142373, 36.263867], [4.142182, 4.142434, 44.313302], [-8e-05, 5.52388, 22.178785], [-4.7e-05, 5.524021, 30.225382], [5.523874, 5.524067, 38.274551], [5.523752, 5.524345, 46.319094], [2.761965, 2.762015, 30.230428], [2.761904, 2.762076, 38.279803], [2.762044, 2.762352, 46.333511], [-5.6e-05, 5.523928, 24.189585], [-5.2e-05, 5.52406, 32.239263], [-9.1e-05, 5.524132, 40.288202], [2.761957, 2.761932, 24.189552], [2.761948, 2.76206, 32.239263], [2.761909, 2.762135, 40.28836], [2.761693, 2.762007, 0.002211], [-6.3e-05, 5.523994, 28.214584], [-7.3e-05, 5.524084, 36.263871], [-0.000118, 5.524216, 44.313062], [2.761944, 2.761992, 28.214562], [2.761927, 2.762084, 36.263871], [2.761905, 2.762218, 44.311963], [2.761923, 5.523947, 26.204405], [2.76196, 5.524073, 34.25406], [2.761909, 5.52418, 42.303753], [-2.5e-05, 2.761962, 26.204391], [-4.3e-05, 2.762087, 34.254057], [-9.3e-05, 2.762171, 42.303755], [2.761936, 5.523917, 22.169192], [2.761957, 5.524022, 30.224096], [2.761894, 5.524095, 38.273683], [2.761826, 5.524303, 46.327334], [-4.7e-05, 2.762025, 30.224078], [-0.000103, 2.762081, 38.273685], [5.523835, 2.762267, 46.327333]]}}, "run_times": ["r²SCAN relaxation of a strained layer in the DFT code, 4 runs (20 atoms): 18 to 62 s each on 16 vCPUs (AMD EPYC, Intel Xeon).", "r²SCAN bands and permittivity of a strained layer in the DFT code (20 atoms): 304 s on 16 vCPUs (AMD EPYC).", "r²SCAN, HSE06, dielectric-dependent hybrid and spin–orbit levels of a strained layer in the DFT code, 2 runs (20 atoms): 100 to 104 s each on 16 vCPUs (AMD EPYC).", "r²SCAN bands and permittivity of a strained layer in the DFT code (20 atoms): 104 s on 16 vCPUs (Intel Xeon).", "r²SCAN relaxation of the superlattice (120 atoms): 198 s on 16 vCPUs (Intel Xeon)."]}